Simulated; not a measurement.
{"formula": "MgAs2O4", "space_group": "P4_2/mbc", "property": "electric field gradients and quadrupole couplings", "method": {"name": "r²SCAN", "program": "dft", "known_error": "In our tests on 74 crystals, 83 quadrupole couplings of various elements lay typically 10% from the measured ones, and within 25% four times in five, though small ones can be far off."}, "notes": ["The gradients are for atoms at rest. Vzz is the tensor's principal value of largest size. A coupling is the size of eQVzz/h, for the isotope's tabulated quadrupole moment Q (Stone, IAEA, INDC(NDS)-0833, 2021). A site's number counts its element's sites in the structure's order.", "The remaining notes are on the crystal's structure and ground state.", "The gap in r²SCAN is typically 20 to 30% too narrow, by our tests."], "caution": "The crystal's structure or ground state is in some doubt; see the notes after the results.", "values": {"sites": {"Mg": {"Vzz_1e21_V_per_m2": 1.99, "asymmetry": 0.38, "isotope": "25Mg", "quadrupole_coupling_size_MHz": 9.58, "highest_NQR_line_MHz": 2.8}, "As": {"Vzz_1e21_V_per_m2": -29.3, "asymmetry": 0.17, "Vzz_axis": "at right angles to c", "isotope": "75As", "quadrupole_coupling_size_MHz": 220, "highest_NQR_line_MHz": 111}, "O1": {"Vzz_1e21_V_per_m2": 12.2, "asymmetry": 0.61, "isotope": "17O", "quadrupole_coupling_size_MHz": 7.53, "highest_NQR_line_MHz": 2.12}, "O2": {"Vzz_1e21_V_per_m2": 10.2, "asymmetry": 0.0, "isotope": "17O", "quadrupole_coupling_size_MHz": 6.31, "highest_NQR_line_MHz": 1.89}}}, "structure": {"cell": {"a": 8.304, "c": 5.684}, "sites": [["Mg", "4d", 0, 0.5, 0.25], ["As", "8h", 0.1709, 0.187, 0], ["O", "8g", 0.1838, 0.6838, 0.25], ["O", "8h", 0.1313, 0.3907, 0]], "relaxed_in": "r²SCAN", "starting_structure": "a calculated one from the Alexandria database"}, "ground_state": {"method": "r²SCAN", "program": "dft", "energy_above_hull_meV_per_atom": 0, "magnetic_order": "none"}, "notes_on_the_results": {"notes": ["By Löwdin's projections, As's p orbital along the axis of Vzz holds 0.94 electrons, and the two across it 0.59 each on average. These counts move charge from anions to cations, so they compare only between sites with like neighbours, and to about 0.03 electron. In our tests such counts followed large changes of a gradient, but not always those of about 10%.", "The remaining notes are on the crystal's structure and ground state.", "Learned potentials relaxed some other structures of this formula and put them higher, and DFT didn't calculate them, so one may still be lower."]}, "run_times": {"this_property": ["r²SCAN single point with electric field gradients (28 atoms, 175 k-points): 9 s on 16 vCPUs (AMD EPYC).", "r²SCAN single point (28 atoms, 175 k-points): 14 s on 16 vCPUs (AMD EPYC).", "Together these used 6.1 vCPU-minutes."]}}